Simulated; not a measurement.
{"formula": "VAu2", "space_group": "Immm", "property": "electric field gradients and quadrupole couplings", "method": {"name": "r²SCAN", "program": "dft", "known_error": "These runs use the DFT code's usual PAW data, as the ground state did."}, "notes": ["The gradients are for atoms at rest. Vzz is the tensor's principal value of largest size. A coupling is the size of eQVzz/h, for the isotope's tabulated quadrupole moment Q (Stone, IAEA, INDC(NDS)-0833, 2021).", "Spin–orbit coupling is left out, which can move the gradients at and beside Au. In our tests it moved some heavy elements' by next to nothing, and Bi's in Bi₂Se₃ by over half.", "The gradients are those of the magnetic state, whose order, uneven filling of the orbitals or slight distortion can give a site a gradient or an asymmetry that the structure's symmetry forbids. Where it makes a site's atoms differ, the largest is given. An NQR line leaves out the hyperfine field of that order, which would split it.", "The remaining notes are on the crystal's structure and ground state.", "A measured crystal that otherwise matches it is reported with a distortion to a lower symmetry, which the calculated one lacks.", "r²SCAN can give a metal moments that are too large, or that the real one lacks, and can choose the wrong order.", "r²SCAN's large moments on V made several metals' volumes over 5% too large in our tests."], "caution": "Some of these results are doubtful; see the notes after them.", "structure": {"cell": {"a": 3.265, "b": 3.576, "c": 8.574}, "sites": [["V", "2a", 0, 0, 0], ["Au", "4i", 0, 0, 0.3368]], "relaxed_in": "r²SCAN", "starting_structure": "a measured one from the Crystallography Open Database"}, "values": {"sites": {"V": {"Vzz_1e21_V_per_m2": 1.92, "asymmetry": 0.65, "isotope": "51V", "quadrupole_coupling_size_MHz": 2.41, "highest_NQR_line_MHz": 0.493}, "Au": {"Vzz_1e21_V_per_m2": -14.7, "asymmetry": 0.16, "Vzz_axis": "along c (along its bonds to Au and V)", "isotope": "197Au", "quadrupole_coupling_size_MHz": 195, "highest_NQR_line_MHz": 97.8}}}, "ground_state": {"method": "r²SCAN", "program": "dft", "energy_above_hull_meV_per_atom": 0, "magnetic_order": "antiferromagnetic"}, "notes_on_the_results": {"notes": ["By Löwdin's projections in the DFT code, Au's d orbitals hold 9.67 electrons, and dxy + dx²−y² − (dxz + dyz)/2 − dz² is +0.04, with z along the axis of Vzz. These counts move charge from anions to cations, so they compare only between sites with like neighbours, and to about 0.03 electron. A positive imbalance makes Vzz more positive, but uneven p orbitals, which aren't counted, often outweigh it.", "The gradient at Au is less sure than the known error says. Those of linear gold(I) were 11 to 38% too small, and those of square-planar gold(III) up to 1.9 mm/s off, most of all where the measured one is near zero.", "At V, a coarser mesh of k-points may change the gradient by up to a quarter, or by 0.04 × 10²¹ V/m² where it is small.", "The remaining notes are on the crystal's structure and ground state.", "The crystal's relaxation began in space group Cmcm with 6 atoms in the primitive cell, and ended within 0.03 Å of the higher symmetry of space group Immm.", "Learned potentials relaxed some other structures of this formula and put them higher, and DFT didn't calculate them, so one may still be lower."]}, "run_times": {"this_property": ["r²SCAN single point with electric field gradients (12 atoms, 1,040 k-points, spin-polarised): 2.2 min on 16 vCPUs (Intel Xeon).", "r²SCAN single point with electric field gradients on a coarser k-mesh as a check (12 atoms, 480 k-points, spin-polarised): 51 s on 16 vCPUs (Intel Xeon).", "r²SCAN single point (12 atoms, 480 k-points, spin-polarised): 1.7 min on 16 vCPUs (AMD EPYC).", "Together these used 76 vCPU-minutes."]}}